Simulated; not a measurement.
{"material": "amorphous Sb₄₉Se₅₁", "family": "infrared chalcogenide glasses", "design": {"base": "Se", "second": "Sb", "second_percent": 49, "third": null, "third_percent": 0, "fourth": null, "fourth_percent": 0}, "nominal_atomic_percent": {"Sb": 49.0, "Se": 51.0}, "method": "A learned potential (a NEP) cooled 6 melts of about 100 atoms (starting temperature 1200 K) at 0.7 K/ps, under 0.3 GPa, and another, PET-MAD, annealed them. r²SCAN+rVV10 then relaxed each glass's atoms and volume at 0 K. The melts were cooled under a load, which was chosen to bring six trial glasses near their measured densities. So fast a quench leaves more disorder than a real glass has, and the composition may really crystallise or unmix. VASP then calculated the cells in r²SCAN+rVV10 at one k-point, without spin. A cell counts as relaxed if no force is over 0.15 eV/Å. A learned potential proposes how the ions follow a strain or a field, and directions in which it slides are pinned. That can leave one cell's modulus a fifth too high. The moduli are Voigt's averages, an upper bound. Neighbours are counted within 0.4 Å of the sum of their covalent radii but not across four-membered rings, and their means are over the atoms. The mean bond length averages each kind of bond's median. The formation energy is from the elements' crystals and molecules, whose runs had their own cutoff and k-meshes, with no correction. The electrons' responses are plain r²SCAN's. The spectrum is of independent electrons on a finer mesh, with the empty bands raised by HSE06's shift. Tauc's line is fitted where α is 100,000 to 400,000 per cm. The index is at 1550 nm, from that spectrum alone. The index leaves out the defects' absorption, below the Tauc gap or under 0.25 eV in r²SCAN. A nearly gapless cell's index can be a fifth from the others'.", "check_against_measurements": {"summary": "Against measurements on chalcogenide films and glasses, this method's mean error, and its root-mean-square error in a change, were: density 3% low and 4% (32 cases, and 1 with no value); Young's modulus 14% low and 20% (32 cases); index 7% high and 11% (18 cases); dielectric constant κ 4% high and 24% (8 cases, and 2 with no value); Tauc gap 22% low and 29% (27 cases). Over amorphous materials of all sorts, they were 1% high and 2% for 50 bond lengths, and 1% high and 13% for 53 coordination numbers. Between like materials the Tauc gap did no better than predicting no change. There were too few cases to judge dielectric constant κ. No formation energy or thermal conductivity was compared.", "properties": {"density": {"bar": "met", "least_change_taken_as_resolved": "10%"}, "Young's modulus": {"bar": "missed, with an error in a change of 20%, against a bar of 13% and 44% for predicting no change", "least_change_taken_as_resolved": "22%"}, "refractive index": {"bar": "missed, with an error in a change of 11%, against a bar of 3.5% and 22% for predicting no change", "least_change_taken_as_resolved": "13%"}, "mean bond length": {"bar": "missed, with an error in a change of 2.7% among films, against a bar of 2% and 22% for predicting no change", "least_change_taken_as_resolved": "4%"}, "mean coordination number": {"bar": "missed, with an error in a change of 13% (15% among films), against a bar of 10% and 69% for predicting no change", "least_change_taken_as_resolved": "17%"}}, "failed": {"Tauc gap, between like materials": "an error in a change of 29%, against a bar of 9% and 24% for predicting no change"}}, "remarks": ["Tauc's line is fitted to the cells' mean r²SCAN spectrum of independent electrons, raised by that much, where α is 100,000 to 400,000 cm⁻¹."], "caution": "Some of these results are doubtful; see the notes after them.", "density_g_per_cm3": {"mean": 5.405, "standard_error": 0.014, "cells": 5}, "youngs_modulus_gpa": {"mean": 21.256, "standard_error": 0.454, "cells": 5}, "refractive_index": {"mean": 3.846, "standard_error": 0.052, "cells": 3}, "static_dielectric_constant": {"mean": 28.355, "standard_error": 0.002, "cells": 2}, "tauc_gap_ev": {"mean": 0.923, "standard_error": 0.027, "cells": 3}, "mean_coordination": {"mean": 2.637, "standard_error": 0.022, "cells": 5}, "mean_bond_length_angstrom": {"mean": 2.699, "standard_error": 0.003, "cells": 5}, "formation_energy_ev_per_atom": {"mean": -0.132, "standard_error": 0.005, "cells": 5}, "reuss_lower_bound_on_youngs_modulus_gpa": 18.633, "neighbours": {"Sb": {"Sb": {"number": 0.959, "median_distance_angstrom": 2.934}, "Se": {"number": 2.211, "median_distance_angstrom": 2.647}}, "Se": {"Sb": {"number": 2.125, "median_distance_angstrom": 2.647}}}, "spectrum": {"note": "Near and below the gap it includes the defect states that so fast a quench leaves.", "photon_energy_ev": [0.4, 0.9, 1.4, 1.9, 2.4, 2.9, 3.4, 3.9], "epsilon_2": [0.001, 0.753, 4.494, 9.149, 12.726, 15.272, 16.253, 14.831]}, "notes_on_the_results": {"remarks": ["1 of the 6 melts ended with crystallites or stacked layers, and is left out.", "Cell 2 gave no response to a field. The electrons didn't reach self-consistency.", "HSE06's highest filled and lowest empty levels at Γ, which may be a defect's, lie 0.95, 0.98, 1.07 eV apart in the cells. It puts the six levels on each side of the gap 0.33 eV further apart, on average, than r²SCAN does.", "The cells' own indices are 3.899, 3.898, 3.740, and those cells' mean density is 5.409 g/cm³."]}, "run_times": ["melt and quench on a learned NEP in LAMMPS, and an anneal on PET-MAD-S 1.6, 6 runs (98 to 102 atoms): 816 to 1,437 s each on 4 vCPUs (AMD EPYC, Intel Xeon).", "r²SCAN+rVV10 relaxation in VASP, 5 runs (98 to 102 atoms): 618 to 939 s each on 16 vCPUs (AMD EPYC, Intel Xeon).", "r²SCAN response to a field in VASP, with no result: 8,096 s on 16 vCPUs (AMD EPYC).", "r²SCAN+rVV10 elastic constants in VASP, 5 runs (98 to 102 atoms): 664 to 1,515 s each on 16 vCPUs (AMD EPYC, Intel Xeon).", "HSE06 levels in VASP, 3 runs (98 to 102 atoms): 207 to 271 s each on 16 vCPUs (AMD EPYC, Intel Xeon).", "r²SCAN optical spectrum in VASP, 3 runs (98 to 102 atoms): 492 to 511 s each on 16 vCPUs (AMD EPYC, Intel Xeon).", "r²SCAN response to a field in VASP, 2 runs (98 to 102 atoms): 1,312 to 2,445 s each on 16 vCPUs (AMD EPYC, Intel Xeon).", "r²SCAN+rVV10 force constants in VASP, 2 runs (98 to 102 atoms): 411 to 1,141 s each on 16 vCPUs (AMD EPYC, Intel Xeon)."]}